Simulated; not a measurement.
{"formula": "La8GeSe3S4", "space_group": "R-3m", "property": "orbital make-up of the electronic states", "method": {"name": "r²SCAN+rVV10, with Löwdin's projections of the states", "program": "our DFT code", "known_error": "In our tests on 61 crystals, our DFT code and VASP agreed within 0.05 eV on a centre and 1 point on a share nine times in ten, but another choice of orbitals often changes a share by 10 to 60% of itself, and typically moves a centre by 0.1 eV, or by 0.3 for an early metal's d and 0.7 for a metal's p."}, "notes": ["Our DFT code projects the states on free atoms' orbitals, made orthogonal by Löwdin's method, and our own script averages over energy, so counts and shares are approximate.", "A shell's centre is the mean energy of the middle 80% of its filled states, over all its element's atoms, and its marks are the means around their 10% and 90% points. Its count includes its share of the bonds, so a formally empty shell has one too.", "Energies are from the Fermi level, and states are counted down to −12 eV, or −17 for La 5d, Ge 4s, Ge 4p, Se 4p and S 3p. A shell may have gaps between its marks, so its centre is a mean and needn't be a level. Weight in a distant band can pull a mark far out, and the centre too.", "Densities of states are of both spins, and are converged to about 5%, except beside narrow peaks and in dips. Those at the Fermi level are averaged over about 0.1 eV, so beside a steep edge they take in its tail.", "The rest of the states lies in shells that aren't named, such as most elements' outer s, or in no orbital, as between the atoms. Most metals' empty p shells aren't projected on, so their neighbours' counts and shares take in part of that weight.", "The d shell of La is wide enough to take in part of the neighbours' states, so its weight in the filled states and at the Fermi level can be too high.", "The f shell of La is empty in the free atom, so its count is mixed in from other states, and its weight in the filled states and at the Fermi level depends much on the projection.", "These states are calculated without spin–orbit coupling, which would split Se 4p."], "structure": {"cell": {"a": 8.49, "c": 20.772}, "sites": [["La", "6c", 0, 0, 0.2447], ["La", "18h", 0.1638, 0.8362, 0.0866], ["Ge", "3a", 0, 0, 0], ["Se", "9e", 0.5, 0, 0], ["S", "3b", 0, 0, 0.5], ["S", "9d", 0.5, 0, 0.5]], "relaxed_in": "r²SCAN+rVV10", "starting_structure": "a calculated one from the Alexandria database"}, "values": {"filled_shells": {"La 5d": {"electrons_per_atom": 2.1, "centre_eV": null, "lower_mark_eV": null, "upper_mark_eV": -0.4}, "La 4f": {"electrons_per_atom": 0.2, "centre_eV": -2.35, "lower_mark_eV": -4.8, "upper_mark_eV": -0.2}, "Ge 4s": {"electrons_per_atom": 1.3, "centre_eV": -7.86, "lower_mark_eV": -7.9, "upper_mark_eV": -7.1}, "Ge 4p": {"electrons_per_atom": 3.0, "centre_eV": -1.6, "lower_mark_eV": -2.1, "upper_mark_eV": -1.1}, "Se 4p": {"electrons_per_atom": 4.5, "centre_eV": -4.23, "lower_mark_eV": -5.2, "upper_mark_eV": -3.7}, "S 3p": {"electrons_per_atom": 4.5, "centre_eV": -4.64, "lower_mark_eV": -5.3, "upper_mark_eV": -3.9}}, "states_at_the_fermi_level_per_eV_per_atom": 0.46, "mean_states_per_eV_per_atom_in_ranges_from_the_fermi_level": {"−1.5 to 0 eV": 0.28, "−0.3 to 0 eV": 0.38, "0 to 0.3 eV": 0.54, "0 to 1.5 eV": 0.9}, "shares_at_the_fermi_level_percent": {"La 5d": 71, "La 4f": 16, "S 3p": 3, "Se 4p": 3, "Ge 4p": 2, "the rest": 5}, "states_at_the_fermi_level_per_eV_per_atom_of_its_element": {"La 5d": 0.65, "La 4f": 0.15, "Ge 4s": 0.001, "Ge 4p": 0.18, "Se 4p": 0.062, "S 3p": 0.049}}, "ground_state": {"method": "r²SCAN+rVV10", "program": "our DFT code", "energy_above_hull_meV_per_atom": 12, "magnetic_order": "none"}, "notes_on_the_results": {"notes": ["Part of La 5d lies far down, among the s bands, which pull its lower mark down to −9.0 eV, and can pull its centre too, which comes out at −3.20 eV, so neither is given as a value.", "Within 1.5 eV of the Fermi level the density of states, per eV and atom and averaged over about 0.1 eV, is highest (2.78) at the upper end of that range. Within 1.5 eV of the Fermi level it is lowest (0.11) at −1.25 eV."]}, "run_times": {"this_property": ["Our DFT code, r²SCAN+rVV10 single point with density of states (16 atoms, 5×5×5 k-mesh, 10×10×10 k-mesh for the density of states): 50 s on 16 vCPUs (AMD EPYC)."]}}